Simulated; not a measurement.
{"formula": "C11H12F6", "space_group": "P-1", "property": "band gap", "method": {"name": "HSE06, without phonons or spin–orbit coupling, but for the values that name the coupling", "program": "dft", "known_error": "In our tests on crystals of molecules or rare-gas atoms, HSE06's gap was 2 to 4.6 eV narrower than our G₀W₀'s and 3.8 narrower than one measured band gap, though 0.3 above one edge of absorption."}, "notes": ["HSE06's band edges were sought on its k-mesh, at points where the ground state's bands lie at or near their edges, and where its own levels pointed to a narrower gap. So a place that symmetry doesn't fix is usually taken from those bands, and is only rough.", "Coordinates of k are in the reciprocal axes of the conventional cell."], "structure": {"cell": {"a": 4.772, "b": 9.45, "c": 12.211, "alpha": 74.61, "beta": 91.13, "gamma": 77.4}, "sites": [["C", "2i", 0.0215, 0.4427, 0.3034], ["C", "2i", 0.0412, 0.5921, 0.2321], ["C", "2i", 0.1375, 0.1606, 0.3702], ["C", "2i", 0.1401, 0.3005, 0.7329], ["C", "2i", 0.175, 0.5385, 0.6204], ["C", "2i", 0.2011, 0.2997, 0.2884], ["C", "2i", 0.2223, 0.773, 0.0737], ["C", "2i", 0.2337, 0.6093, 0.1369], ["C", "2i", 0.2942, 0.374, 0.6364], ["C", "2i", 0.2929, 0.0166, 0.3481], ["C", "2i", 0.3776, 0.7861, 0.9674], ["H", "2i", 0.0007, 0.8372, 0.0477], ["H", "2i", 0.0916, 0.8376, 0.6367], ["H", "2i", 0.1664, 0.2962, 0.2005], ["H", "2i", 0.1737, 0.1797, 0.7674], ["H", "2i", 0.174, 0.5505, 0.0769], ["H", "2i", 0.1972, 0.1539, 0.4585], ["H", "2i", 0.2374, 0.626, 0.5553], ["H", "2i", 0.2548, 0.3419, 0.5584], ["H", "2i", 0.321, 0.8283, 0.1268], ["H", "2i", 0.4294, 0.3, 0.3001], ["H", "2i", 0.4564, 0.5514, 0.1698], ["H", "2i", 0.5294, 0.3418, 0.6553], ["F", "2i", 0.2055, 0.0024, 0.2468], ["F", "2i", 0.2526, 0.8945, 0.4285], ["F", "2i", 0.2597, 0.7313, 0.8906], ["F", "2i", 0.3773, 0.9309, 0.914], ["F", "2i", 0.3429, 0.2903, 0.012], ["F", "2i", 0.4181, 0.9973, 0.6512]], "relaxed_in": "r²SCAN+rVV10", "starting_structure": "a measured one from the Crystallography Open Database"}, "values": {"band_gap_eV": 4.75, "gap_type": "indirect", "valence_top_at": "zone-boundary point k = (0.5, 0, 0)", "conduction_bottom_at": "zone-boundary point k = (0, 0.5, 0.5)", "least_direct_gap_eV": 4.89, "least_direct_gap_at": "near k = (0.21, −0.33, 0.01)", "band_gap_with_spin_orbit_eV": 4.75}, "ground_state": {"method": "r²SCAN+rVV10", "program": "dft", "energy_above_hull_meV_per_atom": 180, "band_gap_eV": 3.87, "magnetic_order": "none"}, "notes_on_the_results": {"notes": ["Spin–orbit coupling doesn't change the gap in r²SCAN on this structure, and so is taken not to change HSE06's.", "The remaining notes are on the crystal's structure and ground state.", "Its volume ends 7% smaller than in the measured structure from which it began. The calculation leaves out thermal and zero-point expansion."]}, "run_times": {"this_property": ["HSE06 single point with band energies (58 atoms, 12 k-points, bands at 5 k-points): 24 s on 16 vCPUs (Intel Xeon).", "r²SCAN single point, 2 runs (58 atoms): 12 s (24 k-points) and 53 s (96 k-points) on 16 vCPUs (Intel Xeon).", "r²SCAN single point with band energies, 2 runs (58 atoms, 24 k-points): 33 s (bands at 107 k-points) and 43 s (bands at 75 k-points) on 16 vCPUs (Intel Xeon).", "r²SCAN+SOC single point with band energies (58 atoms, 24 k-points, with a search for the band edges over many further k-points): 48 s on 16 vCPUs (Intel Xeon).", "Together these used 57 vCPU-minutes.", "Of these, the runs added for a study of the band edges with spin–orbit coupling (methods run: r²SCAN, r²SCAN+SOC) used 50 vCPU-minutes.", "A calculation may also rest on runs that weren't added for it."]}}